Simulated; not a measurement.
{"formula": "Ba2Au6SnSi", "space_group": "R-3m", "property": "optical response and colour of a metal", "method": {"name": "r²SCAN", "program": "dft", "known_error": "In our tests on 21 metals, its reflectance near 633 nm missed the measured one by 4 percentage points in the median, but by 19 to 28 in copper, TiN and AuAl₂, and in an earlier test by 38 in VN."}, "notes": ["The spectrum is that of independent particles, without local fields or spin–orbit coupling. The free electrons' damping isn't calculated, but taken as 0.1 eV. The transitions between bands are smeared by 0.1 eV, and their lifetimes, which would smooth peaks and dips, are left out.", "A reflectance is a flat surface's at normal incidence, and the colour is that of its mirror reflection in daylight. They and ε are means over polarisations. The film is free-standing and has that mean ε, and the sunlight is AM1.5G. The sphere is far smaller than the wavelength, and a value for a range is a mean over photon energy.", "r²SCAN puts the filled d bands of Au too high, so any transitions from them begin too low, in a true metal by some tenths of an eV.", "The lowest plasmon is taken as the first energy at which ε₁ rises through zero with an ε₂ under 2, or under 5 if that zero is sharp. The strongest peak of energy loss can lie far higher. Over 8 eV ε₁ often grazes zero, so the plasmon can be many eV wide, and another zero could have counted. Its energy hasn't been tested against measurement."], "values": {"unscreened_plasma_energy_of_free_electrons_eV": 4.24, "least_unscreened_plasma_energy_over_polarisations_eV": 4.08, "polarisation_of_plasmon_and_onset": "none, as they are those of the mean ε", "lowest_plasmon_eV": 10.44, "interband_onset_eV": null, "reflectance_percent": {"450 nm": 52, "550 nm": 58, "633 nm": 59, "650 nm": 59}, "permittivity_at_633_nm": {"ε1": -6.2, "ε2": 16}, "interband_ε2": {"0.5 eV": 64, "0.75 eV": 54, "1 eV": 31, "1.25 eV": 23, "1.5 eV": 21, "2 eV": 15, "3 eV": 7.4, "5 eV": 4.6}, "plasmonic_quality_−ε1/ε2_at_633_nm": 0.4, "colour_CIELAB": {"L*": 81, "a*": -1, "b*": 5, "C*": 5}, "sunlight_absorbed_by_an_opaque_piece_percent": 38, "daylight_through_a_10_nm_film_percent": 32, "width_of_hyperbolic_range_eV": 0.0, "absorption_of_a_small_sphere_in_water_um2_per_um3": {"400 to 700 nm": 25, "700 to 1350 nm": 5.9}, "mean_interband_ε2_from_800_to_2500_nm": 38}, "structure": {"cell": {"a": 6.793, "c": 18.834}, "sites": [["Ba", "6c", 0, 0, 0.283], ["Au", "18h", 0.1446, 0.8554, 0.114], ["Sn", "3a", 0, 0, 0], ["Si", "3b", 0, 0, 0.5]], "relaxed_in": "r²SCAN", "starting_structure": "a calculated one from the Alexandria database"}, "ground_state": {"method": "r²SCAN", "program": "dft", "energy_above_hull_meV_per_atom": 60, "magnetic_order": "none"}, "notes_on_the_results": {"notes": ["The free electrons' plasma energy is 4.24 eV (4.3 across c and 4.1 along c). The mean ε₁ first rises through zero at 5.93 eV, but with an ε₂ of 3.9 that is too damped to count as a plasmon. With such a loss a zero counts only if its width is under a fifth of its energy, and this one's width is more than that energy. The lowest zero that is sharp, or has little loss, is the plasmon at 10.44 eV.", "Up to 8 eV, the mean ε₂ of the transitions between bands has a local peak of 72 at 0.6 eV. It is already over 1 at 0.3 eV, the lowest energy that is looked at, so no onset is given. A clear window, in which it stays under 1 just above the plasmon, is looked for only where the plasmon lies under 5 eV.", "At 633 nm, depending on the polarisation, it reflects 60% across c and 56% along c, a contrast of 4 points.", "The absorption of a small sphere of it in water has no strong, clear peak between 0.5 and 5 eV, but rises to 79 μm² per μm³ by 5 eV. The sphere's plasmon needs ε₁ near −3.5 and a small ε₂.", "From 7.29 eV to 7.97 eV, ε₁ is negative for one polarisation and positive for another, and that is the widest of several such stretches. But to count as hyperbolic it has to be larger in size than ε₂ in both, and no such range is 0.05 eV wide. Within that stretch it comes nearest at 7.61 eV, where ε is 0.30 + 3.2i across c and −0.32 + 3.4i along c."]}, "run_times": {"this_property": ["r²SCAN single point with independent-particle optics (10 atoms, 320 k-points, 158 bands, k·p interpolation between the k-points): 2.9 min on 4 vCPUs (AMD EPYC)."]}}